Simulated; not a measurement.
{"formula": "Nb5Se4", "space_group": "I4/m", "property": "core-level binding energy in X-ray photoemission", "of": {"line": "Se 3d5/2"}, "method": {"name": "HSE06 without the valence electrons' spin–orbit coupling, with a core electron lifted to the Fermi level on one atom in a supercell of 27 atoms, and the valence electrons relaxed (ΔSCF)", "program": "dft", "known_error": "In our tests without moments, this calculation in HSE06 put 15 measured lines of elements past Ti too low by 0.4 to 2.8 eV, so only differences between one element's crystals should be set against measurements."}, "notes": ["The energies are the calculation's own, with no measured line to set their scale. In the supercell, the DFT code's search for a lower state of the electrons was off. Satellites, vibrations and surfaces are left out."], "values": {"binding_energy_from_the_fermi_level_eV": 54.78, "counted_from": "the Fermi level"}, "structure": {"cell": {"a": 9.942, "c": 3.45}, "sites": [["Nb", "2a", 0, 0, 0], ["Nb", "8h", 0.3048, 0.3737, 0], ["Se", "8h", 0.0589, 0.2809, 0]], "relaxed_in": "r²SCAN", "starting_structure": "a calculated one from the Materials Project"}, "ground_state": {"method": "r²SCAN", "program": "dft", "energy_above_hull_meV_per_atom": 12, "magnetic_order": "none"}, "notes_on_the_results": {"notes": ["The same calculation in plain r²SCAN gives 55.71 eV. Part of that difference is the core's own, and alike in all of the element's crystals."]}, "run_times": {"this_property": ["HSE06 single point (9 atoms, 192 k-points): 93 s on 16 vCPUs (AMD EPYC).", "HSE06 ΔSCF core-level binding energy from a ground state and a spin-polarised core-hole run (27 atoms, 4×4×4 k-mesh): 12 min on 32 vCPUs (AMD EPYC).", "r²SCAN single point (9 atoms, 192 k-points): 6 s on 4 vCPUs (AMD EPYC).", "r²SCAN ΔSCF core-level binding energy from a ground state and a spin-polarised core-hole run (27 atoms, 4×4×4 k-mesh): 2.0 min on 16 vCPUs (AMD EPYC).", "Together these used 7.5 vCPU-hours."]}}